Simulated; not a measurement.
{"property": "migration barrier, by several methods", "host": "SnO2", "host_structure": "rutile", "defect": "interstitial Ti", "charge": 3, "unpaired_electrons": 1, "definition": "The highest point of the lowest path that was found on which the guest can travel without end in at least one direction, counted from the defect's lowest form (a form is a relaxed local minimum), at a fixed charge and spin. As for diffusion in equilibrium, the path needn't pass through that form, though a guest that starts there has to get out of it first. The guest may take a host atom's site while that atom stays beside it (within 3.3 Å for the lowest form, unless the path has a lower one, and about 4.7 Å on the way, or 0.3 Å more in the larger cell). It leaves out the energy to form the defect, and any trapping at others. That path is r²SCAN's, for travel along [0 0 1]. A rough first look in r²SCAN tried the charges +4, +3 and +2, and set aside +2, for which it had no lowest form that held its carriers. This one was taken as the lowest of the rest over part of the gap. It needn't be the stable one at a given Fermi level.", "in_every_method": "The structures are r²SCAN's, in fixed supercells on the host's r²SCAN lattice, and the other methods' values are at those. A method shares the doubts of those that it builds on. There is no zero-point, thermal or spin–orbit term, and the two functionals have no added dispersion term. The number of unpaired electrons is held. A charged cell has a uniform background, and no correction, which would nearly cancel in a barrier.", "check_against_measurements": "The only measured barriers of interstitials in oxides were of H, Li and He in TiO₂, SnO₂ and In₂O₃. The methods agreed far better with each other than with those. The search can miss a lower form or path, which no later method would mend, and a measured barrier can include trapping or be along a harder direction.", "methods": [{"method": "r²SCAN", "program": "dft", "how": "Plane-wave PAW DFT, on the host's r²SCAN lattice, with the supercell fixed and all atoms free. Forms were relaxed from many starts and joined by climbing-image elastic bands, in r²SCAN at 420 eV, in 72 sites with one mean-value k-point. The search then went on from its low forms and hops in 270 sites with one mean-value k-point. In all it took 108 relaxations and 65 bands in r²SCAN. r²SCAN's barrier is from single points on the deciding structures, at 520 eV with 2×2×2 k-points. Those runs were made earlier, and aren't among the times below.", "known_error": "It missed 5 measured barriers in oxides by 0.42 eV on average (at worst 1.16 too low).", "doubts": ["Some of these results are doubtful; see the notes after them."], "barrier_eV": 0.62, "notes_on_the_results": {"doubts": ["At the lowest form or the saddle a carrier is only weakly bound, and spreads over much of the supercell."]}}, {"method": "HSE06", "program": "dft", "how": "r²SCAN's value, plus the change from r²SCAN to HSE06 in self-consistent single points, in 72 sites at 520 eV with one mean-value k-point.", "known_error": "It missed 5 measured barriers in oxides by 0.44 eV on average (at worst 1.17 too low).", "barrier_eV": 0.95}, {"method": "RPA+ on r²SCAN's orbitals", "program": "dft", "how": "r²SCAN's value, plus the change from r²SCAN to exact exchange with random-phase correlation and a local short-range correction, evaluated once on r²SCAN's orbitals. That is for the whole cell of 72 sites at 500 eV, without the cores' correlation, at the one k-point (0, 0, 0).", "known_error": "It missed 5 measured barriers in oxides by 0.47 eV on average (at worst 1.16 too low). Another k-point moved its change by up to 0.24 eV in a test with a small gap, and by 0.03 or less in four others.", "doubts": ["Some of these results are doubtful; see the notes after them."], "barrier_eV": 0.88, "each_run_with_its_scf": ["22.8 minutes on 32 vCPUs, with 24 GiB", "22.7 minutes on 32 vCPUs, with 24 GiB"], "notes_on_the_results": {"doubts": ["r²SCAN's gap at that k-point is only 0.37 eV in one structure, and the RPA is unsure at small gaps.", "r²SCAN's own value at that k-point differs by 0.65 eV from that with the cell's usual sampling, so the defect's levels disperse or its state differs.", "The program warned of lost_moment, as given below."]}}, {"method": "RPA+ on HSE06's orbitals", "program": "dft", "how": "HSE06's value, plus the change from HSE06 to exact exchange with random-phase correlation and a local short-range correction, evaluated once on HSE06's orbitals. That is for the whole cell of 72 sites at 500 eV, without the cores' correlation, at the one k-point (½, ½, 0).", "known_error": "It missed 5 measured barriers in oxides by 0.47 eV on average (at worst 1.16 too low). Other k-points moved its change by up to 0.05 eV in five hops in Si and Ge.", "barrier_eV": 1.06, "each_run_with_its_scf": ["28.2 minutes on 32 vCPUs, with 36 GiB", "30.6 minutes on 32 vCPUs, with 36 GiB"]}, {"method": "CCSD(T) embedded in RPA+", "program": "dft", "how": "The value in RPA+ on HSE06's orbitals, plus the change when coupled cluster with singles, doubles and perturbative triples replaces it for 57 electrons on and around 1 Ti and 6 O, in the same cell and at the same k-point. It keeps about 8 to 11 virtual natural orbitals for each occupied one, with an MP2 correction for more. The rest of the crystal stays in RPA+.", "known_error": "It missed 5 measured barriers in oxides by 0.46 eV on average (at worst 1.13 too low). A larger region or more virtual orbitals moved it by up to 0.03 eV in five simple closed-shell hops.", "barrier_eV": 1.06, "each_run_with_its_scf_and_rpa": ["101.3 minutes on 60 vCPUs, with 90 GiB", "87.5 minutes on 60 vCPUs, with 90 GiB"]}], "warnings_in_those_runs": {"lost_moment": "An atom or the cell lost its initial magnetic moment.", "correlation_precision": "With these settings, the correlated method runs partly below double precision."}, "structures": {"about": "r²SCAN's places in the smaller cell, in Å, of the atoms near the change, at the minimum and then at the saddle, where like atoms are paired by nearness. The saddle needn't lie beside the minimum, so the arrows needn't show a single hop, and an atom's periodic image may be nearer to the guest than the place that is shown. A star marks CCSD(T)'s region.", "unit_cell_ang": [[4.76, 0.0, 0.0], [0.0, 4.76, 0.0], [0.0, 0.0, 3.2]], "supercell_ang": [[9.52, 0.0, 0.0], [0.0, 9.52, 0.0], [4.76, 4.76, 9.601]], "atoms": ["Ti* 0.00 0.00 0.00 → -0.01 0.00 0.78", "O* -1.03 -1.62 0.00 → -0.93 -1.43 0.09", "O* -1.29 0.79 1.44 → -1.44 0.92 1.51", "O* 1.03 1.62 0.00 → 0.92 1.43 0.08", "O* 1.30 -0.80 1.43 → 1.42 -0.91 1.50", "O* 1.29 -0.79 -1.44 → 1.42 -0.84 -1.46", "O* -1.30 0.80 -1.43 → -1.42 0.83 -1.45", "Sn 2.69 0.07 0.00 → 2.72 0.06 -0.08", "Sn -2.70 -0.07 0.00 → -2.73 -0.06 -0.08", "O 0.91 1.51 3.17 → 0.83 1.43 3.06", "O -0.91 -1.51 3.17 → -0.84 -1.43 3.06", "Sn -0.02 2.55 1.65 → -0.06 2.72 1.68", "Sn 0.02 -2.55 1.65 → 0.05 -2.72 1.68", "Sn 0.02 -2.55 -1.65 → 0.04 -2.41 -1.64", "Sn -0.02 2.55 -1.65 → -0.05 2.41 -1.63"]}, "run_times": ["r²SCAN single point, in the DFT code, 2 runs (73 atoms): 14 s each on 16 vCPUs (AMD EPYC).", "HSE06 single point, in the DFT code, 2 runs (73 atoms): 66 to 98 s each on 16 vCPUs (AMD EPYC).", "RPA+ single point on r²SCAN's orbitals, in the DFT code, 6 runs (73 atoms): 1,345 to 1,517 s each on 32 vCPUs (AMD EPYC).", "RPA+ single point on HSE06's orbitals, in the DFT code, 2 runs (73 atoms): 1,697 to 1,838 s each on 32 vCPUs (AMD EPYC).", "CCSD(T) within RPA+ single point on HSE06's orbitals, in the DFT code, 2 runs (73 atoms): 5,252 to 6,078 s each on 60 vCPUs (Intel Xeon)."]}